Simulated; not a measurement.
{"formula": "NaTlF4", "space_group": "P3_121", "property": "effective masses", "method": {"name": "r²SCAN without spin–orbit coupling or phonons, as the bare bands' conductivity masses, averaged over each edge's carriers at 300 K", "program": "The DFT code and BoltzTraP2 26.3.1", "known_error": "We have no test on bands as narrow as its holes', whose masses depend strongly on the functional, and whose real carriers often hop as small polarons, while in our tests the electrons' masses of 12 semiconductors were 8% off HSE06's."}, "notes": ["A carrier's mass is the harmonic mean over directions.", "The distance to the next band is the least at one k-point, among the states within 0.1 eV of the edge.", "The remaining notes are on the crystal's structure and ground state.", "The gap of a halide in r²SCAN is typically 25 to 35% too narrow, by our tests."], "structure": {"cell": {"a": 7.622, "c": 9.476}, "sites": [["Na", "6c", 0.1703, 0.5023, 0.3227], ["Tl", "3a", 0.1733, 0, "1/3"], ["Tl", "3a", 0.66, 0, "1/3"], ["F", "6c", 0.0051, 0.155, 0.4148], ["F", "6c", 0.0208, 0.6902, 0.4207], ["F", "6c", 0.1466, 0.4822, 0.5732], ["F", "6c", 0.1845, 0.4881, 0.072]], "relaxed_in": "r²SCAN", "starting_structure": "a calculated one from the Materials Cloud three-dimensional crystals database, as copied in the data set Massive Atomic Diversity"}, "values": {"electron_mass_mₑ": 0.57, "electron_density_of_states_mass_mₑ": 0.56, "effective_density_of_conduction_states_at_300_K_per_cm3": 1.1e+19, "conduction_bottom_at": "Γ", "distance_to_the_next_conduction_band_eV": 1.31, "hole_mass_mₑ": 9.2, "hole_masses_by_direction_mₑ": {"in the ab plane": 12, "along c": 6.1}, "hole_density_of_states_mass_mₑ": 13, "effective_density_of_valence_states_at_300_K_per_cm3": 1.2e+21, "valence_top_at": "L", "distance_to_the_next_valence_band_eV": 0.0}, "ground_state": {"method": "r²SCAN", "program": "dft", "energy_above_hull_meV_per_atom": 0, "magnetic_order": "none"}, "run_times": {"this_property": ["r²SCAN single point with band energies, 5 runs (36 atoms, 18 k-points): from 14 s (bands at 24 k-points) to 2.9 min (bands at 320 k-points) on 16 vCPUs, summing to 6.5 min.", "r²SCAN single point with band energies (36 atoms, 18 k-points, bands at 1 k-point): 15 s on 4 vCPUs (AMD EPYC).", "BoltzTraP2, band interpolation and Boltzmann transport (36 atoms, 17 bands, 192 irreducible k-points): 6 s on 4 vCPUs (AMD EPYC).", "Together these used 1.8 vCPU-hours."]}}